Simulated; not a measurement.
{"formula": "AgCuS", "space_group": "Cmcm", "property": "Seebeck coefficient against doping and temperature", "of": {"carriers": "holes"}, "method": {"name": "Boltzmann equation at a constant relaxation time, on r²SCAN's bands with spin–orbit coupling", "program": "The DFT code and BoltzTraP2 26.3.1", "known_error": "In our tests on 18 doped crystals with gaps under 1 eV in r²SCAN, it missed 76 measured coefficients by 24 μV/K in the median, and nine in ten by under 100. Our checks add no k-points between the lines that a note describes, so a value can occasionally be off by several times what they show, above all where many bands cross near an edge, as in a supercell."}, "notes": ["The undoped values hang on the gap, and the coefficient above all on the assumption that electrons and holes have the same relaxation time. At 300 K they hold only for a perfect crystal, since a real one's defects can outnumber so few carriers.", "Each mass is that of one parabolic band with as many holes and the same conductivity or Seebeck coefficient. Those are of the holes alone, and count the undoped crystal's own among them.", "The values without an axis are for grains of all orientations side by side.", "While one sign of carrier conducts, the coefficient depends on how the relaxation time changes with energy, and not on its length. The second set of values has scattering in proportion to the density of states, which in doped crystals missed measurements by more, nearly always falling short, and sometimes had the wrong sign.", "Doping only moves the Fermi level in the static crystal's bands, which is crude at 10²¹ per cm³. Phonon drag and polarons are left out, and whether the crystal can be so doped or so heated isn't calculated.", "The remaining notes are on the crystal's structure and ground state.", "r²SCAN puts Cu's and Ag's filled d levels too high, so such a compound's gap is typically 0.6 to 1.1 eV too narrow, and can close."], "caution": "Some of these results are doubtful; see the notes after them.", "structure": {"cell": {"a": 3.93, "b": 6.767, "c": 8.273}, "sites": [["Ag", "4a", 0, 0, 0], ["Cu", "4c", 0, 0.4708, 0.25], ["S", "4c", 0, 0.8072, 0.25]], "relaxed_in": "r²SCAN", "starting_structure": "a measured one from the Crystallography Open Database"}, "values": {"net_doping_per_cm3": [1e+18, 1e+19, 1e+20, 1e+21], "seebeck_coefficient_microvolt_per_K": {"300 K": [458, 264, 102, 49], "600 K": [null, 337, 183, 88], "900 K": [null, null, 237, 120]}, "seebeck_coefficient_with_scattering_by_density_of_states_microvolt_per_K": {"300 K": [406, 213, 61, 16], "600 K": [233, 287, 118, 31], "900 K": [null, 159, 161, 53]}, "seebeck_coefficient_by_axis_microvolt_per_K": {"a": {"300 K": [454, 260, 96, 40], "600 K": [252, 339, 170, 75], "900 K": [38, 158, 224, 106]}, "b": {"300 K": [468, 275, 117, 63], "600 K": [null, 362, 214, 108], "900 K": [null, null, 279, 142]}, "c": {"300 K": [463, 270, 105, 39], "600 K": [-359, 238, 174, 67], "900 K": [-375, -299, 166, 92]}}, "conductivity_over_relaxation_time_1e18_per_ohm_m_s": {"300 K": [0.052, 0.51, 4.6, 34], "600 K": [0.14, 0.47, 4.2, 34], "900 K": [1.0, 1.1, 4.0, 34]}, "conductivity_over_relaxation_time_by_axis_1e18_per_ohm_m_s": {"a": {"300 K": [0.11, 1.1, 9.4, 55], "600 K": [0.24, 0.94, 8.3, 54], "900 K": [1.5, 1.7, 7.4, 53]}, "b": {"300 K": [0.033, 0.33, 3.3, 41], "600 K": [0.11, 0.35, 3.4, 42], "900 K": [0.85, 0.91, 3.8, 43]}, "c": {"300 K": [0.01, 0.1, 0.97, 5.6], "600 K": [0.076, 0.1, 0.87, 5.5], "900 K": [0.67, 0.53, 0.82, 5.3]}}, "undoped_seebeck_coefficient_microvolt_per_K": {"300 K": null, "600 K": null, "900 K": null}, "undoped_seebeck_coefficient_with_scattering_by_density_of_states_microvolt_per_K": {"300 K": null, "600 K": 135, "900 K": null}, "undoped_seebeck_coefficient_by_axis_microvolt_per_K": {"a": {"300 K": 508, "600 K": 131, "900 K": 22}, "b": {"300 K": null, "600 K": null, "900 K": null}, "c": {"300 K": -638, "600 K": -448, "900 K": -380}}, "undoped_conductivity_over_relaxation_time_1e18_per_ohm_m_s": {"300 K": 0.00084, "600 K": 0.14, "900 K": 1.0}, "undoped_conductivity_over_relaxation_time_by_axis_1e18_per_ohm_m_s": {"a": {"300 K": 0.0012, "600 K": 0.2, "900 K": 1.5}, "b": {"300 K": null, "600 K": null, "900 K": 0.86}, "c": {"300 K": 0.00055, "600 K": 0.094, "900 K": 0.7}}, "undoped_carriers_of_each_sign_per_cm3": {"300 K": 8900000000000000.0, "600 K": 1.5e+18, "900 K": 1.1e+19}, "fermi_level_below_the_valence_band_top_eV": {"300 K": [-0.07, -0.01, 0.09, 0.33], "600 K": [-0.17, -0.08, 0.06, 0.32], "900 K": [-0.17, -0.14, 0.01, 0.3]}, "conductivity_mass_in_electron_masses": {"300 K": [0.54, 0.55, 0.62, 0.83], "600 K": [0.62, 0.63, 0.67, 0.83], "900 K": [0.7, 0.7, 0.72, 0.83]}, "seebeck_mass_in_electron_masses": {"300 K": [0.76, 0.76, 0.79, 1.7], "600 K": [null, 0.84, 0.89, 1.5], "900 K": [null, null, 1.1, 1.5]}, "highest_power_factor_over_relaxation_time_1e10_W_per_m_K2_s": {"300 K": 8.3, "600 K": null, "900 K": null}, "doping_at_that_power_factor_per_cm3": {"300 K": 1e+21, "600 K": null, "900 K": null}, "seebeck_coefficient_at_that_power_factor_microvolt_per_K": {"300 K": 49, "600 K": null, "900 K": null}, "with_a_coefficient_of_at_least_100_microvolt_per_K": {"highest_power_factor_over_relaxation_time_1e10_W_per_m_K2_s": {"300 K": 4.9, "600 K": null}, "doping_at_that_power_factor_per_cm3": {"300 K": 5e+19, "600 K": null}, "seebeck_coefficient_at_that_power_factor_microvolt_per_K": {"300 K": 138, "600 K": null}}, "gap_of_these_bands_eV": 0.4}, "ground_state": {"method": "r²SCAN", "program": "dft", "energy_above_hull_meV_per_atom": 17, "magnetic_order": "none"}, "notes_on_the_results": {"notes": ["The undoped crystal's own electrons and holes change the coefficient by 10 μV/K or more up to 10¹⁹ per cm³ at 600 K and up to 10²⁰ at 900 K, and the second set's often at heavier doping and lower temperature too. Those values, of which some even have their sign reversed, hang on the gap, and on giving electrons and holes the same relaxation time. r²SCAN usually makes a gap too narrow. HSE06 gives these bands a gap of 1.04 eV.", "The bands have a gap of 0.40 eV, against a gap of 0.40 eV without spin–orbit coupling.", "Within 0.3 eV of their top, the valence bands have maxima at Γ (one valley) and at the zone-boundary point k = (0, 0, 0.5) (one valley, shared by 2 bands, 0.29 eV lower). Here k is in the reciprocal axes of the conventional cell. Valleys with a barrier of under 15 meV between them count as one. Where two bands cross, the interpolation can make the crossing look like a valley.", "The sums count the calculated bands' states within 1.2 eV of the band edges, with BoltzTraP2's limit on the Fermi function's argument (fd._FD_XMAX) set to 60. For the second set, our script finds the mean squared velocity at each energy in bins of 0.005 meV, on up to eight randomly shifted k-meshes.", "BoltzTraP2 interpolated the bands from 1,147 k-points that symmetry leaves distinct, and misses further points near the edges by about 1 meV. The crystal's lattice planes lie up to 8.3 Å apart, so each k-point near a band edge was put on a line of 12 across the zone, at right angles to those planes. As a check, the sums were repeated with lines of half as many, and with a Fourier series that is smoother from one line to the next, each time with other random shifts. That changes the given tables of Seebeck coefficients and conductivities by 5% or less, with a coefficient's size taken as at least 86 μV/K and at most 500. Any that it changes by over 5%, or doesn't give, is null, as is an axis's coefficient wherever its conductivity is. So is any mass or power factor that rests on one, or itself changes by over 10%, or whose best doping isn't settled.", "The highest power factor is sought among the dopings of 10¹⁷ to 10²¹ per cm³ that give the coefficient the carriers' own sign, and leave the Fermi level within 0.5 eV of the gap. At 300 K it is still rising at one of those limits. At 300 K its coefficient is under 100 μV/K in size, so the carriers' own conduction of heat would leave a poor thermoelectric.", "The remaining notes are on the crystal's structure and ground state.", "The crystal's relaxation began in space group Cmc2_1 with 6 atoms in the primitive cell, and ended within 0.03 Å of the higher symmetry of space group Cmcm."]}, "run_times": {"this_property": ["r²SCAN+SOC single point with band energies, 3 runs (6 atoms, 192 k-points): from 16 s (bands at 78 k-points) to 32 s (bands at 254 k-points) on 16 vCPUs (AMD EPYC), summing to 76 s.", "r²SCAN+SOC single point with band energies, 3 runs (6 atoms, 192 k-points): from 2.9 min to 3.3 min (both of those: bands at 221 k-points) on 4 vCPUs (Intel Xeon), summing to 9.2 min.", "BoltzTraP2, band interpolation and Boltzmann transport, 3 runs (6 atoms, 6 bands): from 17 s (933 irreducible k-points) to 18 s (1,147 irreducible k-points) on 4 vCPUs (Intel Xeon), summing to 52 s.", "BoltzTraP2, band interpolation and search for valleys (6 atoms, 6 bands, 491 irreducible k-points): 7 s on 4 vCPUs (AMD EPYC).", "Together these used 61 vCPU-minutes."]}}